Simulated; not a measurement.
{"formula": "TlInSe2", "space_group": "I4/mcm", "property": "relaxed structure and ground state", "method": {"name": "PBEsol", "program": "dft", "in_general": "The crystal is relaxed with density functional theory in a plane-wave PAW code, using PBEsol, a GGA functional, with spin. DFT starts from a learned potential's guess (PET-MAD or PET-OMat) where that lies near the starting structure, and from the starting structure too where the guess goes far. A few collinear magnetic orders are tried wherever a moment survives, and the relaxation keeps the starting symmetry unless such an order lowers it. All this is at 0 K, for perfectly ordered crystals, without zero-point energy, spin–orbit coupling, a Hubbard U or long-range dispersion forces.", "caveats": ["Spin–orbit coupling, which is left out, may narrow or close this gap. In our tests on 202 insulators with thallium, pooled over methods from PBE and r²SCAN to hybrids and G₀W₀, it took 0.15 eV off the gap in the median, and up to 1.0."]}, "values": {"volume_Å3_per_atom": 27.15, "density_g_per_cm3": 7.29, "formation_energy_eV_per_atom": -0.492, "band_gap_eV": 0.39, "least_direct_gap_eV": 0.39, "magnetic_order": "none"}, "structure": {"cell": {"a": 7.986, "c": 6.812}, "sites": [["Tl", "4a", 0, 0, 0.25], ["In", "4b", 0, 0.5, 0.25], ["Se", "8h", 0.1763, 0.6763, 0]], "relaxed_in": "PBEsol", "starting_structure": "a measured one from the Crystallography Open Database", "before_relaxation": {"space_group": "I4/mcm", "cell": {"a": 8.064, "c": 6.833}, "sites": [["Tl", "4a", 0, 0, 0.25], ["In", "4b", 0, 0.5, 0.25], ["Se", "8h", 0.174, 0.674, 0]]}}, "measured": ["Measured at an unlisted temperature: a = 8.064 Å and c = 6.833 Å (Banys et al., Materials Letters 9, 269, 1990; COD 1537727). The relaxed volume is 2.2% smaller. In the measured cell, the relaxed fractional coordinates put every atom within 0.03 Å of its measured place."], "notes_on_the_results": {"notes": ["Relaxed TlInSe₂: space group I4/mcm, 8 atoms in the primitive cell, 27.15 Å³ per atom, 7.29 g/cm³", "Neighbours: Tl has 8 Se at 3.40 Å and 2 Tl at 3.41 Å. In has 4 Se at 2.62 Å [InSe₄ tetrahedron, angles 99 to 115°]. Se has 2 In at 2.62 Å (81° apart) and 4 Tl at 3.40 Å. The shortest In–In distance is 3.41 Å and Tl–In 3.99 Å.", "Formation energy: −0.492 eV per atom, from hcp Tl (space group P6_3/mmc), tetragonal In (space group I4/mmm) and trigonal Se (space group P3_121).", "Magnetism: no moments survive from a start with parallel spins.", "Band gap (PBEsol): 0.39 eV, direct, at the zone-boundary point k = (1, 0, 0). Spin–orbit coupling, which is left out, may narrow or close this gap. In our tests on 202 insulators with thallium, pooled over methods from PBE and r²SCAN to hybrids and G₀W₀, it took 0.15 eV off the gap in the median, and up to 1.0. Here k is in the reciprocal axes of the conventional cell."]}, "run_times": {"this_calculation": ["PBEsol single point (8 atoms, 45 k-points, spin-polarised): 8 s on 4 vCPUs (Intel Xeon).", "PBEsol relaxation, 2 runs (8 atoms): 17 s (192 k-points, 2 steps) and 27 s (5×5×5 k-mesh, 5 steps) on 4 vCPUs (Intel Xeon).", "PBEsol single point with band energies, 2 runs (8 atoms, 5×5×5 k-mesh): 5 s (bands at 3 k-points) and 20 s (bands at 59 k-points) on 4 vCPUs (Intel Xeon).", "Together these used 5.1 vCPU-minutes."]}}